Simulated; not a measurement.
{"formula": "KTl", "space_group": "P6_3/mmc", "property": "orbital make-up of the electronic states", "method": {"name": "r²SCAN, with Löwdin's projections of the states", "program": "our DFT code", "known_error": "In our tests on 61 crystals, our DFT code and VASP agreed within 0.05 eV on a centre and 1 point on a share nine times in ten, but another choice of orbitals often changes a share by 10 to 60% of itself, and typically moves a centre by 0.1 eV, or by 0.3 for an early metal's d and 0.7 for a metal's p."}, "notes": ["Our DFT code projects the states on free atoms' orbitals, made orthogonal by Löwdin's method, and our own script averages over energy, so counts and shares are approximate.", "A shell's centre is the mean energy of the middle 80% of its filled states, over all its element's atoms, and its marks are the means around their 10% and 90% points. Its count includes its share of the bonds, so a formally empty shell has one too.", "Energies are from the Fermi level, and states are counted down to −17 eV. A shell may have gaps between its marks, so its centre is a mean and needn't be a level. Weight in a distant band can pull a mark far out, and the centre too.", "Densities of states are of both spins, and are converged to about 5%, except beside narrow peaks and in dips. Those at the Fermi level are averaged over about 0.1 eV, so beside a steep edge they take in its tail.", "The empty d shell of K isn't projected on, though those of Ca, Sr and Ba are. So the other atoms' figures take in part of that weight, and can read up to about a fifth higher than they would beside one of those three.", "The rest of the states lies in shells that aren't named, such as most elements' outer s, or in no orbital, as between the atoms. Most metals' empty p shells aren't projected on, so their neighbours' counts and shares take in part of that weight.", "These states are calculated without spin–orbit coupling, which would split Tl 6p.", "The remaining notes are on the crystal's structure and ground state.", "A real form can lie above another if it is made at high pressure or temperature. DFT can also misrank two forms, as r²SCAN puts rutile above anatase, and hcp Co above bcc."], "caution": "The crystal's structure or ground state is in some doubt; see the notes after the results.", "values": {"filled_shells": {"K 3p": {"electrons_per_atom": 6.0, "centre_eV": -15.92, "lower_mark_eV": -16.0, "upper_mark_eV": -15.8}, "Tl 6s": {"electrons_per_atom": 1.5, "centre_eV": -6.51, "lower_mark_eV": -8.2, "upper_mark_eV": -4.1}, "Tl 6p": {"electrons_per_atom": 2.2, "centre_eV": -1.77, "lower_mark_eV": -6.8, "upper_mark_eV": -0.3}}, "states_at_the_fermi_level_per_eV_per_atom": 0.15, "mean_states_per_eV_per_atom_in_ranges_from_the_fermi_level": {"−1.5 to 0 eV": 0.51, "−0.3 to 0 eV": 0.31, "0 to 0.3 eV": 0.2, "0 to 1.5 eV": 0.53}, "shares_at_the_fermi_level_percent": {"Tl 6p": 92, "the rest": 8}, "states_at_the_fermi_level_per_eV_per_atom_of_its_element": {"Tl 6s": 0.001, "Tl 6p": 0.28}}, "structure": {"cell": {"a": 5.372, "c": 12.526}, "sites": [["K", "4f", "1/3", "2/3", 0.5913], ["Tl", "2b", 0, 0, 0.25], ["Tl", "2c", "1/3", "2/3", 0.25]], "relaxed_in": "r²SCAN", "starting_structure": "a calculated one from the Materials Project"}, "ground_state": {"method": "r²SCAN", "program": "our DFT code", "energy_above_hull_meV_per_atom": 35, "magnetic_order": "none"}, "notes_on_the_results": {"notes": ["Within 1.5 eV of the Fermi level the density of states, per eV and atom and averaged over about 0.1 eV, is highest (0.84) at +0.70 eV. Within 1.5 eV of the Fermi level it is lowest (0.096) at +0.05 eV.", "The remaining notes are on the crystal's structure and ground state.", "The crystal lies 35 meV per atom above another structure of this formula, one from the Materials Project in space group Cmce.", "The ground state's bands, in r²SCAN, touch or overlap only slightly, and that functional can close a real gap.", "Spin–orbit coupling takes the ground state's density of states at the Fermi level from 0.15 to 0.07 per eV per atom."]}, "run_times": {"this_property": ["Our DFT code, r²SCAN single point with density of states (8 atoms, 192 k-points, 1,176-point k-mesh for the density of states): 13 s on 16 vCPUs (AMD EPYC)."]}}